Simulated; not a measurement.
{"series": "Decomposition of MO2Br in the gas", "what_changes": "the metal M", "about": "These values are gathered from the members' own records, and the series may have further members that aren't given here. A pair of members is compared in the methods that have both. The methods disagree on it if two put it in opposite orders, each by more than any stated margin, and it's otherwise too close to tell if one is within that margin. Signs are counted likewise. A percentage is null where the mean size is within the margin. Agreement between methods doesn't show that they're right.", "quantities": [{"quantity": "log10 of the forward rate per second of the first step of decomposition, or of a ceiling on it, at 300 °C", "methods_and_checks": ["Single points in Gaussian bases in the DFT code, on PBE0-D3(BJ) structures, for the single steps that a search with the learned potential OrbMol-v2 found likeliest. Saddles have transition-state theory's rates, and bonds that break without one a ceiling, from rejoining at every collision. The rates are for 10 Pa of the vapour in 100 Pa of N2, and are forward ones alone, so less is lost where the products rejoin. Surfaces, chains and routes of several steps aren't counted, and can be far faster. Against 5 measured rates of silanes' and aluminium alkyls' eliminations at high pressure, the rates were off by a mean factor of 18.1 in ωB97M-V, 19.8 in PBE0-D3(BJ) and 86.0 in r²SCAN-D4. As free-energy barriers, in ωB97M-V, 8 differences between them of over 0.2 eV (0.68 on average) were 29% off, and 100% had the right sign. So ωB97M-V missed our pass mark (tenfold, with differences under 50% off and 85% right in sign). No transition metal's rate was checked, nor the slowing at low pressure."], "members": [{"member": "MoO2Br", "note": "In ωB97M-V at 300 °C the fastest is MoO2Br → MoO2 + Br, which has only a ceiling. It's for single molecules, with no oligomer counted. Its own record has doubts.", "ωB97M-V": -20.6, "PBE0-D3(BJ)": -21.4, "r²SCAN-D4": -22.4, "ωB97M(2)": -22.4, "CCSD(T)": -21.8}, {"member": "WO2Br", "note": "In ωB97M-V at 300 °C the fastest is WO2Br → WO2 + Br, which has only a ceiling. It's for single molecules, with no oligomer counted. Its own record has doubts.", "ωB97M-V": -22.9, "PBE0-D3(BJ)": -24.1, "r²SCAN-D4": -24.7, "ωB97M(2)": -23.7, "CCSD(T)": -22.2}], "agreement": {"margin": 0.5, "all methods": {"on_each_member's_sign": {"agree": 2, "disagree": 0}, "on_each_pair's_order": {"agree": 0, "disagree": 0, "too_close_to_tell": 1}}, "PBE0-D3(BJ) against ωB97M-V": {"on_each_member's_sign": {"agree": 2, "disagree": 0}, "on_each_pair's_order": {"agree": 1, "disagree": 0}, "mean_difference": -1.0, "mean_absolute_difference_as_percent_of_the_mean_size": 4.6, "mean_absolute_difference_in_changes_between_members_as_percent_of_their_mean_size": 17.4}, "r²SCAN-D4 against ωB97M-V": {"on_each_member's_sign": {"agree": 2, "disagree": 0}, "on_each_pair's_order": {"agree": 1, "disagree": 0}, "mean_difference": -1.8, "mean_absolute_difference_as_percent_of_the_mean_size": 8.3, "mean_absolute_difference_in_changes_between_members_as_percent_of_their_mean_size": 0.0}, "ωB97M(2) against ωB97M-V": {"on_each_member's_sign": {"agree": 2, "disagree": 0}, "on_each_pair's_order": {"agree": 1, "disagree": 0}, "mean_difference": -1.3, "mean_absolute_difference_as_percent_of_the_mean_size": 6.0, "mean_absolute_difference_in_changes_between_members_as_percent_of_their_mean_size": 43.5}, "CCSD(T) against ωB97M-V": {"on_each_member's_sign": {"agree": 2, "disagree": 0}, "on_each_pair's_order": {"agree": 0, "disagree": 0, "too_close_to_tell": 1}, "mean_difference": -0.25, "mean_absolute_difference_as_percent_of_the_mean_size": 4.4, "mean_absolute_difference_in_changes_between_members_as_percent_of_their_mean_size": 82.6}}}]}